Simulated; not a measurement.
{"material": "amorphous Zr₀.₆Si₀.₄O₂ on 4H-SiC", "family": "amorphous insulators on GaN and silicon carbide", "design": {"channel": "4H-SiC", "host": "Zr", "guest": "Si", "share": 0.4, "nitrogen": 0}, "what": "band alignment of amorphous Zr₀.₆Si₀.₄O₂ on 4H-SiC(0001)", "method": "The line-up is the mean of 10 stacks in r²SCAN, and the insulator's edges are the median of 6 vibrating cells in dielectric-dependent PBE0. All were quenched with the learned potential PET-MAD. The channel's edges are HSE06's, with spin–orbit coupling. The code is our DFT code, but for the channel's lattice and spin–orbit shift and the permittivity, which are VASP's. The interfaces are abrupt, with no interlayer. A stack has a gap if r²SCAN gives it over 0.3 eV at its one k-point. The others are averaged in, and the barriers are unsound if they are the majority. The optical permittivity is from r²SCAN in VASP.", "check_against_measurements": {"summary": "Barriers for holes were compared with 18 photoemission values from three groups, mostly of simple oxides on GaN. A change of insulator within one group's values was 0.63 eV off, against 1.03 eV for predicting no change, but among the metal oxides alone it was hardly better than predicting no change. Barriers for electrons failed the same check (1.6 eV off, no better than no change), and oxynitrides, the interface's own dipole and the other properties are unchecked.", "properties": {"barrier for holes": {"bar": "missed, with an error in a change of 0.63 eV, where 0.5 was allowed and predicting no change gives 1.03", "least_change_taken_as_resolved": "0.65 eV"}}, "failed": {"barrier for electrons": "an error in a change of 1.63 eV, against a bar of 0.50 and 1.60 for predicting no change"}}, "known_limit": "Against 12 measured cases on GaN and SiC, ten of this method's conduction edges were within about 0.8 eV, as often high as low. MgO's was about 3 eV too low, and that of an oxide of Al and Ti 1.5 eV too high. So a change in the barrier for electrons between insulators was no better than predicting none.", "caveats": ["By our own rule, a cell is partly crystallised if its cations' strongest Bragg peak is over half a perfect crystal's. Glassy ones have 0.15 to 0.4 of it, and some lie between.", "The hybrid's gaps of these glasses can miss those of real films by about 2 eV either way. Silica's is 9.9 eV against a measured 8.9 (Afanas'ev and Stesmans, 2000), and MgO's barriers on GaN are 2.3 eV for holes and 0.1 for electrons, against a measured 1.2 and 2.8 (Supardan and colleagues, 2019)."], "percent_of_stacks_with_a_gap": 100.0, "channel_gap_ev": 3.137, "values": {"electron_barrier_ev": 1.021, "hole_barrier_ev": 2.568, "insulator_gap_ev": 6.726, "density_g_cm3": 3.829, "optical_permittivity": 3.316}, "standard_errors_of_sampling": {"electron_barrier_ev": 0.168, "hole_barrier_ev": 0.163, "insulator_gap_ev": 0.061, "density_g_cm3": 0.043, "optical_permittivity": 0.032}, "partly_crystallised_but_counted_with_the_rest": {"stacks": "0 of 10", "cells_of_the_glass": "0 of 6"}, "definitions": "The barrier for holes is the channel's valence edge less the insulator's, and that for electrons is the insulator's conduction edge less the channel's. By our own rule, the glass's valence edge passes over one filled level for every 20 anions, which in oxides usually puts it 0.2 to 0.7 eV under the highest, and with nitrogen can put it further. Its conduction edge passes over up to as many empty levels that are spread over fewer than ten atoms.", "run_times": ["r²SCAN and HSE06 on the channel's crystal in our DFT code (8 atoms): 8 s on 16 vCPUs (Intel Xeon).", "melt, quench and vibrations of the glass with PET-MAD, 6 runs (105 atoms): 1,181 to 1,304 s each on 4 vCPUs (Intel Xeon).", "r²SCAN relaxation of the glass in our DFT code, 6 runs (105 atoms): 92 to 478 s each on 16 vCPUs (AMD EPYC, Intel Xeon).", "levels of the glass in our DFT code, once with HSE06 and twice with dielectric-dependent PBE0, 6 runs (105 atoms): 206 to 408 s each on 16 vCPUs (AMD EPYC, Intel Xeon).", "melt and quench of the insulator on the channel with PET-MAD, 10 runs (279 atoms): 1,068 to 6,969 s each on 16 vCPUs (AMD EPYC).", "r²SCAN relaxation of the stack in our DFT code, 10 runs (375 atoms): 215 to 533 s each on 16 vCPUs (AMD EPYC, Intel Xeon)."]}